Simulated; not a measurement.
{"formula": "AgSn2GeAs4", "space_group": "I-42m", "property": "Bader charges", "method": {"name": "r²SCAN+rVV10, with Bader's analysis of the density", "program": "our DFT code", "known_error": "In our tests on over 100 crystals, our DFT code's and VASP's mean charges of an element differed by 0.01 e in the median, and by about 0.3 e at most, in perchlorates, where our DFT code's match a calculation with all the electrons."}, "notes": ["A Bader charge is not an oxidation state: in a salt it's usually smaller, and in an alloy it also counts how the atoms share the space.", "Our own script averages the atoms' charges, and gives any maximum of the density on a bond between two like atoms of a non-metal or metalloid to those atoms.", "Electrons between the atoms, as in an electride, count as an atom's unless the density has a maximum there.", "The values leave out spin–orbit coupling."], "values": {"mean_charges_e": {"Ag": 0.1, "Sn": 0.73, "Ge": 0.5, "As": -0.52}, "mean_basin_volumes_Å3": {"Ag": 24.3, "Sn": 26.7, "Ge": 20.3, "As": 29.3}}, "structure": {"cell": {"a": 6.105, "c": 11.553}, "sites": [["Ag", "2a", 0, 0, 0], ["Sn", "4d", 0, 0.5, 0.25], ["Ge", "2b", 0, 0, 0.5], ["As", "8i", 0.2416, 0.2416, 0.3861]], "relaxed_in": "r²SCAN+rVV10", "starting_structure": "a calculated one from the Alexandria database"}, "ground_state": {"method": "r²SCAN+rVV10", "program": "our DFT code", "energy_above_hull_meV_per_atom": 101, "magnetic_order": "none"}, "run_times": {"this_property": ["Our DFT code, r²SCAN+rVV10 single point with Bader charges (8 atoms, 432 k-points): 62 s on 4 vCPUs (Intel Xeon)."]}}